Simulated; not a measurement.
{"formula": "Zr3NiC", "space_group": "Cmcm", "property": "orbital make-up of the electronic states", "method": {"name": "r²SCAN, with Löwdin's projections of the states", "program": "our DFT code", "known_error": "In our tests on 61 crystals, our DFT code and VASP agreed within 0.05 eV on a centre and 1 point on a share nine times in ten, but another choice of orbitals often changes a share by 10 to 60% of itself, and typically moves a centre by 0.1 eV, or by 0.3 for an early metal's d and 0.7 for a metal's p."}, "notes": ["Our DFT code projects the states on free atoms' orbitals, made orthogonal by Löwdin's method, and our own script averages over energy, so counts and shares are approximate.", "A shell's centre is the mean energy of the middle 80% of its filled states, over all its element's atoms, and its marks are the means around their 10% and 90% points. Its count includes its share of the bonds, so a formally empty shell has one too.", "Energies are from the Fermi level, and states are counted down to −12 eV, or −17 for Zr 4d and C 2p. A shell may have gaps between its marks, so its centre is a mean and needn't be a level. Weight in a distant band can pull a mark far out, and the centre too.", "Densities of states are of both spins, and are converged to about 5%, except beside narrow peaks and in dips. Those at the Fermi level are averaged over about 0.1 eV, so beside a steep edge they take in its tail.", "The rest of the states lies in shells that aren't named, such as most elements' outer s, or in no orbital, as between the atoms. Most metals' empty p shells aren't projected on, so their neighbours' counts and shares take in part of that weight."], "structure": {"cell": {"a": 3.326, "b": 11.308, "c": 8.907}, "sites": [["Zr", "4c", 0, 0.0681, 0.25], ["Zr", "8f", 0, 0.3693, 0.0651], ["Ni", "4c", 0, 0.7502, 0.25], ["C", "4a", 0, 0, 0]], "relaxed_in": "r²SCAN", "starting_structure": "a calculated one, made by putting other elements into a structure from the Materials Project or the Crystallography Open Database and relaxing it with the learned potential PET-OMat"}, "values": {"filled_shells": {"Zr 4d": {"electrons_per_atom": 3.0, "centre_eV": -1.96, "lower_mark_eV": -5.0, "upper_mark_eV": -0.3}, "Ni 3d": {"electrons_per_atom": 8.8, "centre_eV": -2.18, "lower_mark_eV": -2.8, "upper_mark_eV": -1.3}, "C 2p": {"electrons_per_atom": 3.3, "centre_eV": -2.86, "lower_mark_eV": -4.2, "upper_mark_eV": -1.3}}, "states_at_the_fermi_level_per_eV_per_atom": 0.61, "mean_states_per_eV_per_atom_in_ranges_from_the_fermi_level": {"−1.5 to 0 eV": 0.82, "−0.3 to 0 eV": 0.82, "0 to 0.3 eV": 0.51, "0 to 1.5 eV": 0.68}, "shares_at_the_fermi_level_percent": {"Zr 4d": 66, "Ni 3d": 15, "C 2p": 3, "the rest": 15}, "states_at_the_fermi_level_per_eV_per_atom_of_its_element": {"Zr 4d": 0.67, "Ni 3d": 0.46, "C 2p": 0.1}}, "ground_state": {"method": "r²SCAN", "program": "our DFT code", "energy_above_hull_meV_per_atom": 24, "magnetic_order": "none"}, "notes_on_the_results": {"notes": ["Within 1.5 eV of the Fermi level the density of states, per eV and atom and averaged over about 0.1 eV, is highest (1.11) at −0.65 eV. It stays above half of that from −1.38 to +0.08 eV. Within 1.5 eV of the Fermi level it is lowest (0.40) at the lower end of that range."]}, "run_times": {"this_property": ["Our DFT code, r²SCAN single point with density of states (10 atoms, 484 k-points, 3,528-point k-mesh for the density of states): 44 s on 16 vCPUs (AMD EPYC)."]}}